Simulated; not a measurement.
{"material": "amorphous Si₀.₈Nb₀.₂O₂.₁ on SiGe₃", "family": "amorphous insulators on silicon, germanium and other cubic channels", "design": {"channel": "SiGe3", "host": "Si", "guest": "Nb", "share": 0.2, "nitrogen": 0}, "what": "one cell of amorphous Si₀.₈Nb₀.₂O₂.₁", "formula": "Nb8O84Si32", "method": "Quenched from the melt with the learned potential PET-MAD, which also gave the vibrations, and relaxed with its cell in r²SCAN (our DFT code). The gap with vibrations is from one snapshot, so its difference from the gap at rest is noisy. A gap is at Γ. It passes over one filled level for every 20 anions, and up to as many empty ones that are spread over fewer than ten atoms. The optical permittivity is from r²SCAN in VASP.", "check_against_measurements": {"summary": "This method failed its check, against internal photoemission from one group on 12 channels and photoemission from seven groups on silicon. Between channels, a change in the insulator's conduction edge over the channel's valence edge was 0.68 eV off (root mean square), where 0.5 was allowed and predicting no change gives 0.70. A change of insulator was 0.69 eV off for electrons, against 0.64, and 0.87 for holes, against 0.92. Without silica, both were about twice as far off as predicting no change. Against internal photoemission, the conduction edges of insulators other than silica lay 0.5 eV too low on silicon, on average, and 0.5 eV too high on germanium. Barriers for holes were 0.7 eV too high on average, and Al₂O₃'s and HfO₂'s on silicon 0.9 to 2.3 eV too high. Nine of the alloy channels weren't compared, SiGe among them. The channel's gap, which the barrier for electrons subtracts, is unchecked, as are the density, the permittivity and the bonds.", "properties": {}}, "caveats": ["By our own rule, a cell is partly crystallised if its cations' strongest Bragg peak is over half a perfect crystal's. Glassy ones have 0.15 to 0.4 of it, and some lie between.", "The hybrid's gaps of these glasses can miss those of real films by about 2 eV either way. Silica's is 9.9 eV against a measured 8.9 (Afanas'ev and Stesmans, 2000)."], "quench_ps": 13.8, "partly_crystallised": false, "density_g_cm3": 2.647, "optical_permittivity_zz": 2.505, "gap_ev": {"r2scan": 4.402, "hse06": 5.548, "dielectric_dependent_pbe0": 7.799, "dielectric_dependent_pbe0_with_vibrations": 7.427}, "cations": {"Nb": {"anions_around": 5.0, "median_bond_angstrom": 1.93}, "Si": {"anions_around": 4.0, "median_bond_angstrom": 1.621}}, "largest_force_left_ev_angstrom": 0.046, "structure_from_learned_potential": {"lattice_angstrom": [[12.318, 0.0, 0.0], [0.0, 12.318, 0.0], [0.0, 0.0, 12.318]], "sites_fractional": [["O", 0.8764, 0.8878, 0.9954], ["O", 0.3795, 0.9715, 0.4144], ["O", 0.2045, 0.0745, 0.5627], ["O", 0.1323, 0.5714, 0.0503], ["O", 0.9646, 0.5101, 0.6916], ["O", 0.7343, 0.1343, 0.3127], ["O", 0.3936, 0.822, 0.8438], ["Si", 0.3243, 0.3689, 0.6449], ["O", 0.5681, 0.4959, 0.2797], ["O", 0.573, 0.1097, 0.4273], ["O", 0.6871, 0.4695, 0.9533], ["O", 0.6884, 0.7133, 0.4883], ["O", 0.6278, 0.1762, 0.8417], ["O", 0.6168, 0.6107, 0.0989], ["Si", 0.2316, 0.3724, 0.874], ["O", 0.092, 0.9231, 0.9685], ["Si", 0.7324, 0.6847, 0.8091], ["Si", 0.2807, 0.7639, 0.8071], ["O", 0.0652, 0.8454, 0.5517], ["O", 0.1935, 0.8616, 0.7809], ["O", 0.0499, 0.0518, 0.1439], ["Si", 0.2769, 0.1677, 0.5058], ["Si", 0.3567, 0.9489, 0.2866], ["Si", 0.9278, 0.543, 0.898], ["Si", 0.6414, 0.2071, 0.3718], ["O", 0.0853, 0.7647, 0.3633], ["Si", 0.5638, 0.6147, 0.2189], ["O", 0.9903, 0.4034, 0.3577], ["O", 0.7028, 0.9874, 0.9091], ["Nb", 0.9965, 0.9192, 0.092], ["Si", 0.1543, 0.5997, 0.9243], ["Si", 0.1023, 0.713, 0.2452], ["O", 0.8119, 0.0946, 0.1171], ["O", 0.6388, 0.9439, 0.1572], ["O", 0.7766, 0.8093, 0.8199], ["O", 0.0719, 0.2523, 0.2727], ["Nb", 0.7591, 0.9956, 0.2385], ["O", 0.6486, 0.5056, 0.5355], ["O", 0.4459, 0.384, 0.1385], ["O", 0.3345, 0.3487, 0.9533], ["Si", 0.5132, 0.0861, 0.5388], ["O", 0.3597, 0.6481, 0.4047], ["Nb", 0.3405, 0.6475, 0.5629], ["O", 0.8862, 0.9217, 0.2131], ["O", 0.9181, 0.5638, 0.0303], ["O", 0.2266, 0.1921, 0.3853], ["Nb", 0.1424, 0.3451, 0.4035], ["O", 0.2565, 0.3354, 0.7509], ["O", 0.6914, 0.6565, 0.6882], ["O", 0.4997, 0.6456, 0.584], ["Si", 0.3433, 0.6917, 0.2822], ["Si", 0.5996, 0.0663, 0.9102], ["O", 0.8268, 0.6005, 0.8403], ["Si", 0.6665, 0.3533, 0.0111], ["Nb", 0.9693, 0.4984, 0.5539], ["O", 0.5857, 0.1481, 0.6315], ["O", 0.355, 0.8088, 0.5543], ["O", 0.5262, 0.8241, 0.4166], ["O", 0.1847, 0.6633, 0.5304], ["Si", 0.9785, 0.3429, 0.2411], ["O", 0.8405, 0.4164, 0.5268], ["O", 0.4783, 0.5173, 0.967], ["Si", 0.5523, 0.3809, 0.2181], ["Si", 0.9815, 0.0845, 0.7696], ["O", 0.0957, 0.4128, 0.5359], ["O", 0.2452, 0.179, 0.1347], ["O", 0.7195, 0.8911, 0.3537], ["O", 0.5603, 0.0919, 0.0344], ["Si", 0.0797, 0.728, 0.4896], ["Nb", 0.0706, 0.9991, 0.5378], ["O", 0.2264, 0.434, 0.3416], ["O", 0.3028, 0.6784, 0.7134], ["O", 0.5571, 0.2759, 0.2965], ["O", 0.1245, 0.3088, 0.9125], ["O", 0.2189, 0.5011, 0.8689], ["Si", 0.8127, 0.919, 0.8844], ["O", 0.0228, 0.4181, 0.1447], ["O", 0.4574, 0.9086, 0.0295], ["Nb", 0.5804, 0.2613, 0.725], ["O", 0.5461, 0.3198, 0.9617], ["Si", 0.407, 0.934, 0.9091], ["O", 0.9371, 0.4099, 0.8881], ["O", 0.1051, 0.0534, 0.8051], ["Si", 0.6291, 0.632, 0.5748], ["O", 0.2289, 0.7055, 0.9138], ["O", 0.8695, 0.2852, 0.1964], ["O", 0.2237, 0.6662, 0.235], ["O", 0.2889, 0.9943, 0.9147], ["O", 0.761, 0.2658, 0.9981], ["Si", 0.0192, 0.5444, 0.1119], ["O", 0.6296, 0.6649, 0.8913], ["O", 0.6568, 0.3698, 0.14], ["Si", 0.9942, 0.2921, 0.9033], ["O", 0.6813, 0.2952, 0.4623], ["O", 0.6344, 0.7033, 0.2835], ["Si", 0.7149, 0.3942, 0.5425], ["O", 0.0758, 0.8079, 0.1559], ["O", 0.0374, 0.6102, 0.8658], ["O", 0.4486, 0.3246, 0.6842], ["O", 0.2654, 0.2945, 0.5483], ["O", 0.0142, 0.6183, 0.2202], ["O", 0.9768, 0.0709, 0.6375], ["O", 0.4365, 0.6413, 0.205], ["O", 0.4001, 0.1486, 0.5388], ["Si", 0.4437, 0.3946, 0.0064], ["Si", 0.5232, 0.9892, 0.1108], ["O", 0.5069, 0.9624, 0.5769], ["Si", 0.6471, 0.785, 0.3858], ["Si", 0.8494, 0.2146, 0.0844], ["O", 0.4953, 0.0127, 0.8491], ["Nb", 0.1615, 0.122, 0.2281], ["O", 0.6887, 0.3473, 0.6686], ["O", 0.2362, 0.9931, 0.2672], ["O", 0.3587, 0.8216, 0.2662], ["O", 0.3339, 0.4891, 0.6001], ["O", 0.4453, 0.0142, 0.213], ["O", 0.8922, 0.9995, 0.8157], ["Si", 0.44, 0.883, 0.4941], ["Si", 0.1695, 0.9579, 0.8686], ["O", 0.9772, 0.6459, 0.5033], ["O", 0.962, 0.2103, 0.8033], ["Si", 0.6012, 0.5697, 0.976], ["O", 0.034, 0.0383, 0.4083], ["O", 0.96, 0.2261, 0.013]]}, "structure_after_r2scan": {"lattice_angstrom": [[12.321, -0.185, -0.175], [-0.185, 12.174, 0.107], [-0.175, 0.107, 12.493]], "sites_fractional": [["O", 0.874, 0.8925, 0.9945], ["O", 0.3861, 0.9757, 0.4059], ["O", 0.2168, 0.0706, 0.5641], ["O", 0.1338, 0.5807, 0.0507], ["O", 0.9693, 0.5052, 0.6913], ["O", 0.7341, 0.1329, 0.3085], ["O", 0.3906, 0.8318, 0.8363], ["Si", 0.3236, 0.368, 0.6485], ["O", 0.5645, 0.4874, 0.278], ["O", 0.5897, 0.1011, 0.4381], ["O", 0.6869, 0.4735, 0.9703], ["O", 0.6878, 0.7148, 0.4944], ["O", 0.6364, 0.1834, 0.8434], ["O", 0.6083, 0.6156, 0.1049], ["Si", 0.2301, 0.3698, 0.8737], ["O", 0.0906, 0.925, 0.9697], ["Si", 0.7298, 0.6803, 0.8112], ["Si", 0.2766, 0.7696, 0.8012], ["O", 0.0724, 0.8439, 0.5515], ["O", 0.1863, 0.8659, 0.7819], ["O", 0.0525, 0.0576, 0.1424], ["Si", 0.2838, 0.1683, 0.5036], ["Si", 0.3628, 0.9506, 0.2801], ["Si", 0.9274, 0.5402, 0.8972], ["Si", 0.6454, 0.2018, 0.3718], ["O", 0.0796, 0.7654, 0.3625], ["Si", 0.556, 0.6102, 0.2228], ["O", 0.9918, 0.4014, 0.3546], ["O", 0.7011, 0.9866, 0.9029], ["Nb", 0.9961, 0.9244, 0.0913], ["Si", 0.1558, 0.6005, 0.9249], ["Si", 0.0985, 0.7166, 0.2465], ["O", 0.8117, 0.092, 0.1161], ["O", 0.6397, 0.9373, 0.1564], ["O", 0.7751, 0.807, 0.8203], ["O", 0.0744, 0.2513, 0.2742], ["Nb", 0.7614, 0.9923, 0.2372], ["O", 0.6407, 0.5054, 0.5333], ["O", 0.4441, 0.3722, 0.137], ["O", 0.3339, 0.3397, 0.9503], ["Si", 0.5174, 0.0885, 0.5406], ["O", 0.3583, 0.6469, 0.4061], ["Nb", 0.3368, 0.6487, 0.5612], ["O", 0.8872, 0.9206, 0.211], ["O", 0.9201, 0.5595, 0.027], ["O", 0.2297, 0.1929, 0.3858], ["Nb", 0.1412, 0.3431, 0.4078], ["O", 0.2527, 0.3399, 0.7514], ["O", 0.6843, 0.6502, 0.6929], ["O", 0.4965, 0.6481, 0.5845], ["Si", 0.3417, 0.6904, 0.2844], ["Si", 0.604, 0.0706, 0.9096], ["O", 0.8252, 0.5961, 0.839], ["Si", 0.6649, 0.3516, 0.0198], ["Nb", 0.9732, 0.4978, 0.5556], ["O", 0.5835, 0.1493, 0.6392], ["O", 0.3492, 0.8103, 0.543], ["O", 0.53, 0.8296, 0.4228], ["O", 0.1803, 0.6562, 0.5239], ["Si", 0.9837, 0.3425, 0.2395], ["O", 0.8372, 0.4268, 0.5233], ["O", 0.4771, 0.513, 0.9698], ["Si", 0.5495, 0.3702, 0.2195], ["Si", 0.9804, 0.0844, 0.7657], ["O", 0.0923, 0.4048, 0.5374], ["O", 0.2495, 0.1929, 0.1411], ["O", 0.7235, 0.8876, 0.3528], ["O", 0.5713, 0.0922, 0.0332], ["Si", 0.078, 0.7277, 0.4875], ["Nb", 0.0768, 0.9993, 0.5427], ["O", 0.2263, 0.4372, 0.3514], ["O", 0.2959, 0.6873, 0.7068], ["O", 0.5527, 0.2637, 0.2987], ["O", 0.1217, 0.3044, 0.909], ["O", 0.219, 0.4996, 0.878], ["Si", 0.8103, 0.9193, 0.8822], ["O", 0.0319, 0.4189, 0.145], ["O", 0.4576, 0.9102, 0.0247], ["Nb", 0.5825, 0.2654, 0.7268], ["O", 0.5455, 0.3162, 0.9654], ["Si", 0.4052, 0.9406, 0.9064], ["O", 0.9344, 0.4068, 0.8857], ["O", 0.1032, 0.0579, 0.8076], ["Si", 0.6248, 0.6309, 0.5769], ["O", 0.2325, 0.7071, 0.9082], ["O", 0.8747, 0.2841, 0.191], ["O", 0.2185, 0.6701, 0.2404], ["O", 0.2879, 0.9981, 0.9146], ["O", 0.7598, 0.2691, 0.0017], ["Si", 0.0224, 0.5457, 0.1098], ["O", 0.6311, 0.6626, 0.8957], ["O", 0.6551, 0.3593, 0.1472], ["Si", 0.9909, 0.2888, 0.899], ["O", 0.6835, 0.297, 0.4573], ["O", 0.6234, 0.6996, 0.2929], ["Si", 0.7123, 0.3972, 0.538], ["O", 0.0755, 0.8147, 0.1588], ["O", 0.038, 0.6082, 0.8652], ["O", 0.4475, 0.3242, 0.6876], ["O", 0.2663, 0.2905, 0.5533], ["O", 0.0113, 0.6194, 0.215], ["O", 0.9808, 0.0699, 0.6358], ["O", 0.4279, 0.6331, 0.2096], ["O", 0.4112, 0.1589, 0.5216], ["Si", 0.4429, 0.3868, 0.0069], ["Si", 0.5277, 0.9881, 0.1071], ["O", 0.4982, 0.9647, 0.5807], ["Si", 0.6455, 0.7844, 0.3902], ["Si", 0.8506, 0.2137, 0.0819], ["O", 0.4927, 0.025, 0.85], ["Nb", 0.168, 0.127, 0.2295], ["O", 0.6901, 0.3487, 0.6629], ["O", 0.2427, 0.9945, 0.2578], ["O", 0.366, 0.8212, 0.2647], ["O", 0.3315, 0.4899, 0.6027], ["O", 0.4517, 0.0156, 0.2058], ["O", 0.8898, 0.9978, 0.8104], ["Si", 0.4395, 0.8861, 0.4903], ["Si", 0.1663, 0.9602, 0.8705], ["O", 0.9722, 0.648, 0.5055], ["O", 0.9568, 0.2098, 0.7979], ["Si", 0.5992, 0.5706, 0.9844], ["O", 0.041, 0.0404, 0.4143], ["O", 0.9563, 0.2213, 0.007]]}, "run_times": ["r²SCAN and HSE06 on the channel's crystal in our DFT code (8 atoms): 227 s on 16 vCPUs (AMD EPYC).", "melt, quench and vibrations of the glass with PET-MAD, 6 runs (124 atoms): 2,899 to 3,081 s each on 4 vCPUs (AMD EPYC).", "r²SCAN relaxation of the glass in our DFT code, 6 runs (124 atoms): 140 to 520 s each on 16 vCPUs (AMD EPYC, Intel Xeon).", "levels of the glass in our DFT code, once with HSE06 and twice with dielectric-dependent PBE0, 6 runs (124 atoms): 265 to 949 s each on 16 vCPUs (AMD EPYC, Intel Xeon).", "melt and quench of the insulator on the channel with PET-MAD, 10 runs (228 atoms): 927 to 2,066 s each on 16 vCPUs (AMD EPYC).", "r²SCAN relaxation of the stack in our DFT code, 10 runs (228 atoms): 238 to 492 s each on 16 vCPUs (Intel Xeon)."]}